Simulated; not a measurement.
{"formula": "YAgAl", "space_group": "Pnma", "property": "plasma frequency and Fermi velocity", "method": {"name": "r²SCAN", "program": "The DFT code and BoltzTraP2 26.3.1", "known_error": "In our tests on 28 metals, its plasma frequencies missed the measured ones by 13% in the median and were mostly too high, most of all in the magnets Fe and FeSn, at 1.7 and 2.6 times the measured."}, "notes": ["BoltzTraP2 interpolated the bands from 6604 irreducible k-points. The sums over the Fermi surface are at 300 K, without spin–orbit coupling. The plasma frequency is Drude's, unscreened. All electrons are taken to have one mean free path λ, which isn't calculated. Correlations that make electrons heavier are left out."], "caution": "The crystal's structure or ground state is in some doubt; see the notes after the results.", "values": {"plasma_frequency_eV": 3.55, "rms_fermi_velocity_1e5_m_per_s": 4.51, "resistivity_times_mean_free_path_1e-16_ohm_m2": 18.7, "lowest_plasma_frequency_eV": 3.14, "highest_plasma_frequency_eV": 4.11, "resistivity_times_mean_free_path_along_best_axis_1e-16_ohm_m2": 14.0, "resistivity_times_mean_free_path_along_worst_axis_1e-16_ohm_m2": 25.9}, "structure": {"cell": {"a": 7.22, "b": 4.561, "c": 7.816}, "sites": [["Y", "4c", 0.0051, 0.25, 0.2094], ["Ag", "4c", 0.2955, 0.25, 0.9143], ["Al", "4c", 0.1939, 0.25, 0.5844]], "relaxed_in": "r²SCAN", "starting_structure": "a calculated one from the Alexandria database"}, "ground_state": {"method": "r²SCAN", "program": "dft", "energy_above_hull_meV_per_atom": 19, "magnetic_order": "none"}, "notes_on_the_results": {"notes": ["The plasma frequency is 4.11 eV along b, 3.32 along a and 3.14 along c, with a root mean square of 3.55. On their own k-mesh, these sums have 0.51 states per eV and atom at the Fermi level.", "The resistivity times λ is 14.0 × 10⁻¹⁶ Ω m² along b, 19.7 along a and 25.9 along c, with a harmonic mean of 18.7.", "The remaining notes are on the crystal's structure and ground state.", "The crystal lies 19 meV per atom above another structure of this formula, one built by analogy with a form of CeAgGa, in space group Imm2."]}, "run_times": {"this_property": ["r²SCAN single point with band energies, 17 runs (12 atoms, 168 k-points): from 12 s (bands at 320 k-points) to 64 s (bands at 1,100 k-points) on 16 vCPUs, summing to 9.9 min.", "BoltzTraP2, band interpolation and Boltzmann transport, 5 runs (12 atoms, 8 bands): from 3 s (63 irreducible k-points) to 32 s (2,430 irreducible k-points) on 4 vCPUs (AMD EPYC), summing to 50 s.", "BoltzTraP2, band interpolation and Boltzmann transport (12 atoms, 8 bands, 6,604 irreducible k-points): 2.3 min on 32 vCPUs (AMD EPYC).", "Together these used 3.9 vCPU-hours."]}}